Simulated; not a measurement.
{"formula": "CaNbO2N", "space_group": "P2_1/c", "property": "electric field gradients and quadrupole couplings", "method": {"name": "r²SCAN", "program": "dft", "known_error": "In our tests on 74 crystals, 83 quadrupole couplings of various elements lay typically 10% from the measured ones, and within 25% four times in five, though small ones can be far off."}, "notes": ["The gradients are for atoms at rest. Vzz is the tensor's principal value of largest size. A coupling is the size of eQVzz/h, for the isotope's tabulated quadrupole moment Q (Stone, IAEA, INDC(NDS)-0833, 2021). A site's number counts its element's sites in the structure's order."], "caution": "Some of these results are doubtful; see the notes after them.", "structure": {"cell": {"a": 5.52, "b": 5.644, "c": 9.576, "beta": 124.98}, "sites": [["Ca", "4e", 0.234, 0.0441, 0.7469], ["Nb", "2a", 0, 0, 0], ["Nb", "2d", 0.5, 0, 0.5], ["O", "4e", 0.2363, 0.712, 0.448], ["O", "4e", 0.3422, 0.0245, 0.2505], ["N", "4e", 0.1682, 0.2139, 0.4555]], "relaxed_in": "r²SCAN", "starting_structure": "a calculated one from the Materials Project"}, "values": {"sites": {"Ca": {"Vzz_1e21_V_per_m2": -1.55, "asymmetry": 0.83, "isotope": "43Ca", "quadrupole_coupling_size_MHz": 1.52, "highest_NQR_line_MHz": 0.302}, "Nb1": {"Vzz_1e21_V_per_m2": -16.8, "asymmetry": 0.19, "Vzz_axis": "towards a neighbouring N", "isotope": "93Nb", "quadrupole_coupling_size_MHz": 130, "highest_NQR_line_MHz": 21.7}, "Nb2": {"Vzz_1e21_V_per_m2": -17.2, "asymmetry": 0.15, "Vzz_axis": "towards a neighbouring N", "isotope": "93Nb", "quadrupole_coupling_size_MHz": 133, "highest_NQR_line_MHz": 22.2}, "O1": {"Vzz_1e21_V_per_m2": -2.61, "asymmetry": 0.35, "isotope": "17O", "quadrupole_coupling_size_MHz": 1.61, "highest_NQR_line_MHz": 0.473}, "O2": {"Vzz_1e21_V_per_m2": 1.83, "asymmetry": 0.51, "isotope": "17O", "quadrupole_coupling_size_MHz": 1.14, "highest_NQR_line_MHz": 0.326}, "N": {"Vzz_1e21_V_per_m2": -3.53, "asymmetry": 0.35, "isotope": "14N", "quadrupole_coupling_size_MHz": 1.74, "highest_NQR_line_MHz": 1.46}}}, "ground_state": {"method": "r²SCAN", "program": "dft", "energy_above_hull_meV_per_atom": 62, "magnetic_order": "none"}, "notes_on_the_results": {"notes": ["By Löwdin's projections, Nb1's d orbitals hold 3.20 electrons, and dxy + dx²−y² − (dxz + dyz)/2 − dz² is −0.29, with z along the axis of Vzz; Nb2's d orbitals hold 3.20 electrons, and dxy + dx²−y² − (dxz + dyz)/2 − dz² is −0.30, with z along the axis of Vzz. These counts move charge from anions to cations, so they compare only between sites with like neighbours, and to about 0.03 electron. A positive imbalance makes Vzz more positive, but uneven p orbitals, which aren't counted, often outweigh it.", "Where the asymmetry is near 1, Vzz's sign and axis say little.", "The remaining notes are on the crystal's structure and ground state.", "At its size, the gap in r²SCAN is typically 20 to 40% too narrow, by our tests, and can be under half the real one."]}, "run_times": {"this_property": ["r²SCAN single point with electric field gradients (20 atoms, 150 k-points): 8 s on 16 vCPUs (AMD EPYC).", "r²SCAN single point (20 atoms, 150 k-points): 10 s on 16 vCPUs (AMD EPYC).", "Together these used 4.8 vCPU-minutes."]}}